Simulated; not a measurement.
{"material": "monolayer SnSe₂ on NiAl(110)", "family": "contacts to monolayer semiconductors", "design": {"channel": "SnSe2", "contact": "NiAl", "face": null}, "system": "monolayer SnSe₂ on NiAl(110)", "channel": "SnSe₂", "contact": "NiAl", "contact_structure": "B2", "contact_face": "(110)", "method": "One unstrained sheet on a slab of the contact, relaxed in r²SCAN+rVV10 by our DFT code, with 0.1 eV of Gaussian smearing, from a structure that the learned potential PET-MAD had chosen and relaxed. The free sheet's HSE06 band edges, with spin–orbit shifts from r²SCAN in VASP, are placed by the electrostatic potential at the sheet's innermost atoms. The values are the cells' weighted mean.", "check_against_measurements": {"summary": "Against published spectra of 18 monolayers on clean conductors (such as those of Bruix et al.), hole barriers were 0.20 eV off (root mean square, and 0.64 at worst), and the change from one channel to another 0.13 eV off, while three monolayer transistors' electron barriers (Xing et al. and Liu et al.) were 0.16 to 0.63 eV under the calculated ones. The change from one contact to another is much less sure: in those spectra it was 0.23 eV off, no better than predicting no change (0.20), and in devices, mostly of thicker flakes that were calculated as one sheet, it was 0.34 eV off against 0.42, a gain that rests on one laboratory's series, with only 5 of 14 large calculated changes measured at half their size or more. One more measured contact gave no result, as its relaxation didn't settle. A later comparison, with one spectrum each of MoSSe, WSSe, PtTe₂, phosphorene, arsenene and PbI₂ (such as that of Sakano et al.), was worse: their hole barriers were 0.38 eV off (0.73 for phosphorene), and a change of channel 0.41 eV, against 0.73 for predicting none. Beyond those, only the dichalcogenides of Mo and W, PtSe₂, InSe and GaSe were compared. The other properties, the metallic compounds and most of the other contacts weren't.", "properties": {"electron barrier": {"bar": "missed, with an error of 0.23 eV in a change of contact in spectra, against 0.20 for predicting no change, though it met the bar in devices and, over all the spectra, for a change of channel", "least_change_taken_as_resolved": "0.45 eV"}, "hole barrier": {"bar": "missed, with an error of 0.23 eV in a change of contact in spectra, against 0.20 for predicting no change, though it met the bar in devices and, over all the spectra, for a change of channel", "least_change_taken_as_resolved": "0.45 eV"}}, "failed": {"a barrier's change between two contacts, against spectra": "an error in a change of 0.23 eV, against a bar of 0.40 and 0.20 for predicting no change, though it beat that against devices"}}, "limits": "This is an ideal, clean and static contact to an undoped sheet, unlike a metal that is evaporated straight onto one. The free sheet's edges are moved rigidly, which leaves out the contact's screening of the gap and the mixing of their states. Barriers read from transistors can be far lower. Only pure Fe, Co and Ni have spin, and no charge density wave is looked for, though a contact's free top layer can relax into one. The sheet can shift one thin slab's work function by up to about 0.3 eV.", "caution": "Some of these results are doubtful; see the notes after them.", "definitions": "The electron barrier is the sheet's conduction edge less the Fermi level, and the hole barrier the Fermi level less its valence edge. The spacing is between the two facing planes of atoms. The work of separation parts the two without letting either relax.", "free_sheet": {"structure": "1T", "lattice_A": [3.816, 3.816], "ionisation_energy_eV": 6.482, "electron_affinity_eV": 5.047}, "values": {"electron_barrier_eV": 0.382, "hole_barrier_eV": 1.053, "work_function_of_slab_underside_eV": 4.891, "vacuum_level_change_on_adding_sheet_eV": 0.607, "rigid_work_of_separation_J_per_m2": 4.205, "spacing_between_outer_planes_A": 1.949}, "cells": [{"contact_thickness": "5 planes", "contact_strains": [0.0271, -0.0427], "area_A2": 113.51, "weight": 0.5, "values": {"electron_barrier_eV": 0.392, "hole_barrier_eV": 1.043, "work_function_of_slab_underside_eV": 4.916, "vacuum_level_change_on_adding_sheet_eV": 0.592, "rigid_work_of_separation_J_per_m2": 4.205, "spacing_between_outer_planes_A": 1.951}, "largest_force_eV_per_A": 0.039, "structure_from_learned_potential": {"cell_A": [[-1.908, 9.915, 0.0], [-11.449, 0.0, 0.0], [0.0, 0.0, 29.204]], "symbols": ["Sn", "Se", "Se", "Sn", "Se", "Se", "Sn", "Se", "Se", "Sn", "Se", "Se", "Sn", "Se", "Se", "Sn", "Se", "Se", "Sn", "Se", "Se", "Sn", "Se", "Se", "Sn", "Se", "Se", "Al", "Al", "Al", "Al", "Al", "Al", "Al", "Al", "Al", "Al", "Ni", "Ni", "Ni", "Ni", "Ni", "Ni", "Ni", "Ni", "Ni", "Ni", "Al", "Al", "Al", "Al", "Al", "Al", "Al", "Al", "Al", "Al", "Ni", "Ni", "Ni", "Ni", "Ni", "Ni", "Ni", "Ni", "Ni", "Ni", "Al", "Al", "Al", "Al", "Al", "Al", "Al", "Al", "Al", "Al", "Ni", "Ni", "Ni", "Ni", "Ni", "Ni", "Ni", "Ni", "Ni", "Ni", "Al", "Al", "Al", "Al", "Al", "Al", "Al", "Al", "Al", "Al", "Ni", "Ni", "Ni", "Ni", "Ni", "Ni", "Ni", "Ni", "Ni", "Ni", "Al", "Al", "Al", "Al", "Al", "Al", "Al", "Al", "Al", "Al", "Ni", "Ni", "Ni", "Ni", "Ni", "Ni", "Ni", "Ni", "Ni", "Ni"], "positions_A": [[-15.306, 8.241, 20.129], [-15.14, 10.441, 21.771], [-13.225, 9.864, 18.307], [-17.157, 11.55, 20.305], [-16.91, 13.831, 21.705], [-14.759, 12.953, 17.153], [-18.994, 15.033, 20.508], [-18.82, 17.1, 22.204], [-17.436, 16.01, 17.161], [-11.026, 8.276, 20.066], [-11.253, 10.432, 21.769], [-10.072, 10.23, 16.978], [-13.193, 11.36, 20.354], [-13.212, 13.822, 21.11], [-11.231, 13.648, 17.152], [-15.316, 14.898, 19.733], [-15.037, 17.074, 21.324], [-13.89, 16.708, 17.18], [-7.435, 8.306, 20.767], [-7.454, 10.611, 22.162], [-5.128, 9.558, 16.982], [-9.241, 11.653, 20.414], [-9.45, 13.806, 22.002], [-7.538, 12.377, 17.029], [-10.99, 15.155, 20.231], [-11.372, 17.063, 22.111], [-9.576, 17.335, 17.034], [-9.49, 1.933, 15.473], [-4.692, 0.935, 15.388], [-7.642, 3.959, 15.425], [-10.451, 6.893, 15.355], [0.001, 0.024, 15.608], [-2.944, 3.032, 15.352], [-5.757, 5.967, 15.43], [-8.649, 8.95, 15.392], [-0.967, 4.941, 15.586], [-3.855, 7.958, 15.495], [-10.082, 4.495, 15.054], [-5.302, 3.583, 15.071], [-8.095, 6.347, 15.069], [-11.039, 9.358, 15.069], [-11.844, 2.382, 15.104], [-3.29, 5.426, 15.053], [-6.294, 8.391, 15.187], [-7.047, 1.521, 15.19], [-12.962, 7.548, 15.134], [-2.309, 0.574, 15.07], [-8.109, 0.496, 13.148], [-5.247, 9.419, 13.148], [-6.201, 2.479, 13.148], [-9.063, 5.453, 13.148], [-11.926, 8.428, 13.148], [-1.431, 1.487, 13.148], [-4.293, 4.462, 13.148], [-7.155, 7.436, 13.148], [-10.972, 3.47, 13.148], [-2.385, 6.445, 13.148], [-8.586, 2.974, 13.332], [-3.816, 1.983, 13.332], [-6.678, 4.957, 13.332], [-9.54, 7.932, 13.332], [-10.494, 0.992, 13.332], [-1.908, 3.966, 13.332], [-4.77, 6.94, 13.332], [-5.724, 0.0, 13.332], [-11.449, 5.949, 13.332], [-2.862, 8.923, 13.332], [-8.586, 8.923, 11.203], [-3.816, 7.932, 11.203], [-4.77, 0.992, 11.203], [-7.632, 3.966, 11.203], [-10.494, 6.94, 11.203], [0.0, 0.0, 11.203], [-2.862, 2.974, 11.203], [-5.724, 5.949, 11.203], [-9.54, 1.983, 11.203], [-0.954, 4.957, 11.203], [-7.155, 1.487, 11.115], [-2.385, 0.496, 11.115], [-5.247, 3.47, 11.115], [-8.109, 6.445, 11.115], [-10.972, 9.419, 11.115], [-11.926, 2.479, 11.115], [-3.339, 5.453, 11.115], [-6.201, 8.428, 11.115], [-10.018, 4.462, 11.115], [-12.88, 7.436, 11.115], [-7.155, 7.436, 9.075], [-2.385, 6.445, 9.075], [-5.247, 9.419, 9.075], [-6.201, 2.479, 9.075], [-9.063, 5.453, 9.075], [-11.926, 8.428, 9.075], [-1.431, 1.487, 9.075], [-4.293, 4.462, 9.075], [-8.109, 0.496, 9.075], [-10.972, 3.47, 9.075], [-5.724, 0.0, 9.157], [-2.862, 8.923, 9.157], [-3.816, 1.983, 9.157], [-6.678, 4.957, 9.157], [-9.54, 7.932, 9.157], [-10.494, 0.992, 9.157], [-1.908, 3.966, 9.157], [-4.77, 6.94, 9.157], [-8.586, 2.974, 9.157], [-11.449, 5.949, 9.157], [-5.724, 5.949, 7.0], [-12.403, 4.957, 7.0], [-3.816, 7.932, 7.0], [-4.77, 0.992, 7.0], [-7.632, 3.966, 7.0], [-10.494, 6.94, 7.0], [-13.357, 9.915, 7.0], [-2.862, 2.974, 7.0], [-8.586, 8.923, 7.0], [-9.54, 1.983, 7.0], [-6.201, 8.428, 7.119], [-12.88, 7.436, 7.119], [-2.385, 0.496, 7.119], [-5.247, 3.47, 7.119], [-8.109, 6.445, 7.119], [-10.972, 9.419, 7.119], [-11.926, 2.479, 7.119], [-3.339, 5.453, 7.119], [-7.155, 1.487, 7.119], [-10.018, 4.462, 7.119]]}, "structure_after_dft": {"cell_A": [[-1.908, 9.915, 0.0], [-11.449, 0.0, 0.0], [0.0, 0.0, 29.204]], "symbols": ["Sn", "Se", "Se", "Sn", "Se", "Se", "Sn", "Se", "Se", "Sn", "Se", "Se", "Sn", "Se", "Se", "Sn", "Se", "Se", "Sn", "Se", "Se", "Sn", "Se", "Se", "Sn", "Se", "Se", "Al", "Al", "Al", "Al", "Al", "Al", "Al", "Al", "Al", "Al", "Ni", "Ni", "Ni", "Ni", "Ni", "Ni", "Ni", "Ni", "Ni", "Ni", "Al", "Al", "Al", "Al", "Al", "Al", "Al", "Al", "Al", "Al", "Ni", "Ni", "Ni", "Ni", "Ni", "Ni", "Ni", "Ni", "Ni", "Ni", "Al", "Al", "Al", "Al", "Al", "Al", "Al", "Al", "Al", "Al", "Ni", "Ni", "Ni", "Ni", "Ni", "Ni", "Ni", "Ni", "Ni", "Ni", "Al", "Al", "Al", "Al", "Al", "Al", "Al", "Al", "Al", "Al", "Ni", "Ni", "Ni", "Ni", "Ni", "Ni", "Ni", "Ni", "Ni", "Ni", "Al", "Al", "Al", "Al", "Al", "Al", "Al", "Al", "Al", "Al", "Ni", "Ni", "Ni", "Ni", "Ni", "Ni", "Ni", "Ni", "Ni", "Ni"], "positions_A": [[-15.289, 8.249, 20.09], [-15.136, 10.458, 21.741], [-13.208, 9.834, 18.305], [-17.156, 11.58, 20.287], [-16.936, 13.836, 21.735], [-14.77, 12.935, 17.169], [-18.987, 15.025, 20.444], [-18.853, 17.103, 22.133], [-17.4, 16.084, 17.172], [-11.033, 8.282, 20.016], [-11.268, 10.433, 21.747], [-10.026, 10.184, 16.986], [-13.191, 11.378, 20.317], [-13.212, 13.831, 21.094], [-11.25, 13.57, 17.177], [-15.362, 14.893, 19.739], [-15.031, 17.069, 21.32], [-13.87, 16.672, 17.185], [-7.431, 8.324, 20.652], [-7.47, 10.597, 22.107], [-5.184, 9.584, 16.983], [-9.264, 11.646, 20.358], [-9.473, 13.819, 21.917], [-7.531, 12.406, 17.052], [-11.006, 15.17, 20.139], [-11.344, 17.066, 22.033], [-9.587, 17.287, 17.064], [-9.473, 1.91, 15.454], [-4.694, 0.94, 15.381], [-7.634, 3.958, 15.47], [-10.447, 6.889, 15.363], [0.004, 0.017, 15.586], [-2.944, 3.03, 15.368], [-5.749, 5.957, 15.46], [-8.641, 8.936, 15.386], [-0.959, 4.923, 15.574], [-3.868, 7.98, 15.473], [-10.057, 4.485, 15.068], [-5.298, 3.567, 15.076], [-8.091, 6.357, 15.076], [-11.041, 9.36, 15.081], [-11.84, 2.404, 15.107], [-3.3, 5.425, 15.065], [-6.315, 8.359, 15.21], [-7.036, 1.543, 15.214], [-12.958, 7.523, 15.131], [-2.299, 0.581, 15.086], [-8.109, 0.496, 13.149], [-5.247, 9.419, 13.149], [-6.201, 2.479, 13.149], [-9.063, 5.453, 13.149], [-11.926, 8.428, 13.149], [-1.431, 1.487, 13.149], [-4.293, 4.462, 13.149], [-7.155, 7.436, 13.149], [-10.972, 3.47, 13.149], [-2.385, 6.445, 13.149], [-8.586, 2.974, 13.335], [-3.816, 1.983, 13.335], [-6.678, 4.957, 13.335], [-9.54, 7.932, 13.335], [-10.494, 0.992, 13.335], [-1.908, 3.966, 13.335], [-4.77, 6.94, 13.335], [-5.724, 0.0, 13.335], [-11.449, 5.949, 13.335], [-2.862, 8.923, 13.335], [-8.586, 8.923, 11.209], [-3.816, 7.932, 11.209], [-4.77, 0.992, 11.209], [-7.632, 3.966, 11.209], [-10.494, 6.94, 11.209], [0.0, 0.0, 11.209], [-2.862, 2.974, 11.209], [-5.724, 5.949, 11.209], [-9.54, 1.983, 11.209], [-0.954, 4.957, 11.209], [-7.155, 1.487, 11.12], [-2.385, 0.496, 11.12], [-5.247, 3.47, 11.12], [-8.109, 6.445, 11.12], [-10.972, 9.419, 11.12], [-11.926, 2.479, 11.12], [-3.339, 5.453, 11.12], [-6.201, 8.428, 11.12], [-10.018, 4.462, 11.12], [-12.88, 7.436, 11.12], [-7.155, 7.436, 9.106], [-2.385, 6.445, 9.106], [-5.247, 9.419, 9.106], [-6.201, 2.479, 9.106], [-9.063, 5.453, 9.106], [-11.926, 8.428, 9.106], [-1.431, 1.487, 9.106], [-4.293, 4.462, 9.106], [-8.109, 0.496, 9.106], [-10.972, 3.47, 9.106], [-5.724, 0.0, 9.142], [-2.862, 8.923, 9.142], [-3.816, 1.983, 9.142], [-6.678, 4.957, 9.142], [-9.54, 7.932, 9.142], [-10.494, 0.992, 9.142], [-1.908, 3.966, 9.142], [-4.77, 6.94, 9.142], [-8.586, 2.974, 9.142], [-11.449, 5.949, 9.142], [-5.724, 5.949, 6.994], [-12.403, 4.957, 6.994], [-3.816, 7.932, 6.994], [-4.77, 0.992, 6.994], [-7.632, 3.966, 6.994], [-10.494, 6.94, 6.994], [-13.357, 9.915, 6.994], [-2.862, 2.974, 6.994], [-8.586, 8.923, 6.994], [-9.54, 1.983, 6.994], [-6.201, 8.428, 7.163], [-12.88, 7.436, 7.163], [-2.385, 0.496, 7.163], [-5.247, 3.47, 7.163], [-8.109, 6.445, 7.163], [-10.972, 9.419, 7.163], [-11.926, 2.479, 7.163], [-3.339, 5.453, 7.163], [-7.155, 1.487, 7.163], [-10.018, 4.462, 7.163]]}}, {"contact_thickness": "6 planes", "contact_strains": [0.0271, -0.0427], "area_A2": 113.51, "weight": 0.5, "values": {"electron_barrier_eV": 0.371, "hole_barrier_eV": 1.064, "work_function_of_slab_underside_eV": 4.865, "vacuum_level_change_on_adding_sheet_eV": 0.623, "rigid_work_of_separation_J_per_m2": 4.204, "spacing_between_outer_planes_A": 1.947}, "largest_force_eV_per_A": 0.015, "structure_from_learned_potential": {"cell_A": [[-1.908, 9.915, 0.0], [-11.449, 0.0, 0.0], [0.0, 0.0, 31.277]], "symbols": ["Sn", "Se", "Se", "Sn", "Se", "Se", "Sn", "Se", "Se", "Sn", "Se", "Se", "Sn", "Se", "Se", "Sn", "Se", "Se", "Sn", "Se", "Se", "Sn", "Se", "Se", "Sn", "Se", "Se", "Al", "Al", "Al", "Al", "Al", "Al", "Al", "Al", "Al", "Al", "Ni", "Ni", "Ni", "Ni", "Ni", "Ni", "Ni", "Ni", "Ni", "Ni", "Al", "Al", "Al", "Al", "Al", "Al", "Al", "Al", "Al", "Al", "Ni", "Ni", "Ni", "Ni", "Ni", "Ni", "Ni", "Ni", "Ni", "Ni", "Al", "Al", "Al", "Al", "Al", "Al", "Al", "Al", "Al", "Al", "Ni", "Ni", "Ni", "Ni", "Ni", "Ni", "Ni", "Ni", "Ni", "Ni", "Al", "Al", "Al", "Al", "Al", "Al", "Al", "Al", "Al", "Al", "Ni", "Ni", "Ni", "Ni", "Ni", "Ni", "Ni", "Ni", "Ni", "Ni", "Al", "Al", "Al", "Al", "Al", "Al", "Al", "Al", "Al", "Al", "Ni", "Ni", "Ni", "Ni", "Ni", "Ni", "Ni", "Ni", "Ni", "Ni", "Al", "Al", "Al", "Al", "Al", "Al", "Al", "Al", "Al", "Al", "Ni", "Ni", "Ni", "Ni", "Ni", "Ni", "Ni", "Ni", "Ni", "Ni"], "positions_A": [[-15.296, 8.246, 22.19], [-15.136, 10.452, 23.824], [-13.222, 9.866, 20.365], [-17.156, 11.571, 22.369], [-16.892, 13.842, 23.784], [-14.756, 12.952, 19.216], [-18.979, 15.042, 22.594], [-18.808, 17.118, 24.277], [-17.442, 16.01, 19.224], [-11.012, 8.286, 22.111], [-11.249, 10.436, 23.822], [-10.075, 10.236, 19.039], [-13.187, 11.368, 22.408], [-13.198, 13.83, 23.166], [-11.227, 13.65, 19.215], [-15.308, 14.904, 21.798], [-15.019, 17.085, 23.378], [-13.888, 16.708, 19.242], [-7.416, 8.322, 22.826], [-7.45, 10.624, 24.224], [-5.128, 9.554, 19.046], [-9.236, 11.672, 22.481], [-9.443, 13.816, 24.081], [-7.532, 12.376, 19.093], [-10.968, 15.158, 22.293], [-11.36, 17.078, 24.159], [-9.591, 17.342, 19.099], [-9.489, 1.935, 17.532], [-4.69, 0.934, 17.45], [-7.64, 3.96, 17.485], [-10.448, 6.893, 17.416], [0.002, 0.024, 17.672], [-2.941, 3.029, 17.415], [-5.755, 5.965, 17.487], [-8.653, 8.955, 17.452], [-0.967, 4.94, 17.647], [-3.856, 7.957, 17.553], [-10.081, 4.496, 17.119], [-5.3, 3.584, 17.136], [-8.091, 6.347, 17.134], [-11.041, 9.356, 17.134], [-11.842, 2.382, 17.169], [-3.289, 5.424, 17.119], [-6.3, 8.389, 17.255], [-7.043, 1.524, 17.255], [-12.964, 7.548, 17.198], [-2.307, 0.572, 17.136], [-8.109, 0.496, 15.216], [-5.247, 9.419, 15.216], [-6.201, 2.479, 15.216], [-9.063, 5.453, 15.216], [-11.926, 8.428, 15.216], [-1.431, 1.487, 15.216], [-4.293, 4.462, 15.216], [-7.155, 7.436, 15.216], [-10.972, 3.47, 15.216], [-2.385, 6.445, 15.216], [-8.586, 2.974, 15.39], [-3.816, 1.983, 15.39], [-6.678, 4.957, 15.39], [-9.54, 7.932, 15.39], [-10.494, 0.992, 15.39], [-1.908, 3.966, 15.39], [-4.77, 6.94, 15.39], [-5.724, 0.0, 15.39], [-11.449, 5.949, 15.39], [-2.862, 8.923, 15.39], [-8.586, 8.923, 13.259], [-3.816, 7.932, 13.259], [-4.77, 0.992, 13.259], [-7.632, 3.966, 13.259], [-10.494, 6.94, 13.259], [0.0, 0.0, 13.259], [-2.862, 2.974, 13.259], [-5.724, 5.949, 13.259], [-9.54, 1.983, 13.259], [-0.954, 4.957, 13.259], [-7.155, 1.487, 13.193], [-2.385, 0.496, 13.193], [-5.247, 3.47, 13.193], [-8.109, 6.445, 13.193], [-10.972, 9.419, 13.193], [-11.926, 2.479, 13.193], [-3.339, 5.453, 13.193], [-6.201, 8.428, 13.193], [-10.018, 4.462, 13.193], [-12.88, 7.436, 13.193], [-7.155, 7.436, 11.162], [-2.385, 6.445, 11.162], [-5.247, 9.419, 11.162], [-6.201, 2.479, 11.162], [-9.063, 5.453, 11.162], [-11.926, 8.428, 11.162], [-1.431, 1.487, 11.162], [-4.293, 4.462, 11.162], [-8.109, 0.496, 11.162], [-10.972, 3.47, 11.162], [-5.724, 0.0, 11.176], [-2.862, 8.923, 11.176], [-3.816, 1.983, 11.176], [-6.678, 4.957, 11.176], [-9.54, 7.932, 11.176], [-10.494, 0.992, 11.176], [-1.908, 3.966, 11.176], [-4.77, 6.94, 11.176], [-8.586, 2.974, 11.176], [-11.449, 5.949, 11.176], [-5.724, 5.949, 9.107], [-12.403, 4.957, 9.107], [-3.816, 7.932, 9.107], [-4.77, 0.992, 9.107], [-7.632, 3.966, 9.107], [-10.494, 6.94, 9.107], [-13.357, 9.915, 9.107], [-2.862, 2.974, 9.107], [-8.586, 8.923, 9.107], [-9.54, 1.983, 9.107], [-6.201, 8.428, 9.147], [-12.88, 7.436, 9.147], [-2.385, 0.496, 9.147], [-5.247, 3.47, 9.147], [-8.109, 6.445, 9.147], [-10.972, 9.419, 9.147], [-11.926, 2.479, 9.147], [-3.339, 5.453, 9.147], [-7.155, 1.487, 9.147], [-10.018, 4.462, 9.147], [-4.293, 4.462, 7.0], [-10.972, 3.47, 7.0], [-2.385, 6.445, 7.0], [-5.247, 9.419, 7.0], [-6.201, 2.479, 7.0], [-9.063, 5.453, 7.0], [-11.926, 8.428, 7.0], [-1.431, 1.487, 7.0], [-7.155, 7.436, 7.0], [-8.109, 0.496, 7.0], [-4.77, 6.94, 7.14], [-11.449, 5.949, 7.14], [-2.862, 8.923, 7.14], [-3.816, 1.983, 7.14], [-6.678, 4.957, 7.14], [-9.54, 7.932, 7.14], [-10.494, 0.992, 7.14], [-1.908, 3.966, 7.14], [-5.724, 0.0, 7.14], [-8.586, 2.974, 7.14]]}, "structure_after_dft": {"cell_A": [[-1.908, 9.915, 0.0], [-11.449, 0.0, 0.0], [0.0, 0.0, 31.277]], "symbols": ["Sn", "Se", "Se", "Sn", "Se", "Se", "Sn", "Se", "Se", "Sn", "Se", "Se", "Sn", "Se", "Se", "Sn", "Se", "Se", "Sn", "Se", "Se", "Sn", "Se", "Se", "Sn", "Se", "Se", "Al", "Al", "Al", "Al", "Al", "Al", "Al", "Al", "Al", "Al", "Ni", "Ni", "Ni", "Ni", "Ni", "Ni", "Ni", "Ni", "Ni", "Ni", "Al", "Al", "Al", "Al", "Al", "Al", "Al", "Al", "Al", "Al", "Ni", "Ni", "Ni", "Ni", "Ni", "Ni", "Ni", "Ni", "Ni", "Ni", "Al", "Al", "Al", "Al", "Al", "Al", "Al", "Al", "Al", "Al", "Ni", "Ni", "Ni", "Ni", "Ni", "Ni", "Ni", "Ni", "Ni", "Ni", "Al", "Al", "Al", "Al", "Al", "Al", "Al", "Al", "Al", "Al", "Ni", "Ni", "Ni", "Ni", "Ni", "Ni", "Ni", "Ni", "Ni", "Ni", "Al", "Al", "Al", "Al", "Al", "Al", "Al", "Al", "Al", "Al", "Ni", "Ni", "Ni", "Ni", "Ni", "Ni", "Ni", "Ni", "Ni", "Ni", "Al", "Al", "Al", "Al", "Al", "Al", "Al", "Al", "Al", "Al", "Ni", "Ni", "Ni", "Ni", "Ni", "Ni", "Ni", "Ni", "Ni", "Ni"], "positions_A": [[-15.295, 8.27, 22.147], [-15.13, 10.477, 23.8], [-13.205, 9.833, 20.364], [-17.153, 11.588, 22.339], [-16.939, 13.852, 23.769], [-14.772, 12.931, 19.221], [-18.984, 15.044, 22.473], [-18.852, 17.107, 24.181], [-17.396, 16.101, 19.227], [-11.025, 8.291, 22.082], [-11.261, 10.454, 23.796], [-10.032, 10.202, 19.031], [-13.188, 11.392, 22.367], [-13.209, 13.846, 23.134], [-11.253, 13.567, 19.235], [-15.362, 14.911, 21.784], [-15.036, 17.084, 23.37], [-13.86, 16.677, 19.236], [-7.443, 8.336, 22.723], [-7.47, 10.617, 24.161], [-5.187, 9.577, 19.029], [-9.257, 11.655, 22.393], [-9.47, 13.836, 23.94], [-7.483, 12.403, 19.115], [-11.012, 15.2, 22.178], [-11.355, 17.07, 24.105], [-9.626, 17.296, 19.125], [-9.468, 1.912, 17.501], [-4.691, 0.932, 17.424], [-7.64, 3.964, 17.53], [-10.436, 6.889, 17.42], [0.006, 0.018, 17.653], [-2.955, 3.031, 17.429], [-5.743, 5.954, 17.516], [-8.645, 8.95, 17.43], [-0.959, 4.923, 17.631], [-3.874, 7.984, 17.515], [-10.059, 4.488, 17.128], [-5.307, 3.57, 17.138], [-8.082, 6.355, 17.138], [-11.049, 9.349, 17.143], [-11.83, 2.401, 17.169], [-3.298, 5.424, 17.126], [-6.327, 8.344, 17.275], [-7.023, 1.562, 17.28], [-12.967, 7.522, 17.193], [-2.29, 0.592, 17.15], [-8.109, 0.496, 15.215], [-5.247, 9.419, 15.215], [-6.201, 2.479, 15.215], [-9.063, 5.453, 15.215], [-11.926, 8.428, 15.215], [-1.431, 1.487, 15.215], [-4.293, 4.462, 15.215], [-7.155, 7.436, 15.215], [-10.972, 3.47, 15.215], [-2.385, 6.445, 15.215], [-8.586, 2.974, 15.386], [-3.816, 1.983, 15.386], [-6.678, 4.957, 15.386], [-9.54, 7.932, 15.386], [-10.494, 0.992, 15.386], [-1.908, 3.966, 15.386], [-4.77, 6.94, 15.386], [-5.724, 0.0, 15.386], [-11.449, 5.949, 15.386], [-2.862, 8.923, 15.386], [-8.586, 8.923, 13.261], [-3.816, 7.932, 13.261], [-4.77, 0.992, 13.261], [-7.632, 3.966, 13.261], [-10.494, 6.94, 13.261], [0.0, 0.0, 13.261], [-2.862, 2.974, 13.261], [-5.724, 5.949, 13.261], [-9.54, 1.983, 13.261], [-0.954, 4.957, 13.261], [-7.155, 1.487, 13.199], [-2.385, 0.496, 13.199], [-5.247, 3.47, 13.199], [-8.109, 6.445, 13.199], [-10.972, 9.419, 13.199], [-11.926, 2.479, 13.199], [-3.339, 5.453, 13.199], [-6.201, 8.428, 13.199], [-10.018, 4.462, 13.199], [-12.88, 7.436, 13.199], [-7.155, 7.436, 11.176], [-2.385, 6.445, 11.176], [-5.247, 9.419, 11.176], [-6.201, 2.479, 11.176], [-9.063, 5.453, 11.176], [-11.926, 8.428, 11.176], [-1.431, 1.487, 11.176], [-4.293, 4.462, 11.176], [-8.109, 0.496, 11.176], [-10.972, 3.47, 11.176], [-5.724, 0.0, 11.184], [-2.862, 8.923, 11.184], [-3.816, 1.983, 11.184], [-6.678, 4.957, 11.184], [-9.54, 7.932, 11.184], [-10.494, 0.992, 11.184], [-1.908, 3.966, 11.184], [-4.77, 6.94, 11.184], [-8.586, 2.974, 11.184], [-11.449, 5.949, 11.184], [-5.724, 5.949, 9.145], [-12.403, 4.957, 9.145], [-3.816, 7.932, 9.145], [-4.77, 0.992, 9.145], [-7.632, 3.966, 9.145], [-10.494, 6.94, 9.145], [-13.357, 9.915, 9.145], [-2.862, 2.974, 9.145], [-8.586, 8.923, 9.145], [-9.54, 1.983, 9.145], [-6.201, 8.428, 9.137], [-12.88, 7.436, 9.137], [-2.385, 0.496, 9.137], [-5.247, 3.47, 9.137], [-8.109, 6.445, 9.137], [-10.972, 9.419, 9.137], [-11.926, 2.479, 9.137], [-3.339, 5.453, 9.137], [-7.155, 1.487, 9.137], [-10.018, 4.462, 9.137], [-4.293, 4.462, 6.996], [-10.972, 3.47, 6.996], [-2.385, 6.445, 6.996], [-5.247, 9.419, 6.996], [-6.201, 2.479, 6.996], [-9.063, 5.453, 6.996], [-11.926, 8.428, 6.996], [-1.431, 1.487, 6.996], [-7.155, 7.436, 6.996], [-8.109, 0.496, 6.996], [-4.77, 6.94, 7.198], [-11.449, 5.949, 7.198], [-2.862, 8.923, 7.198], [-3.816, 1.983, 7.198], [-6.678, 4.957, 7.198], [-9.54, 7.932, 7.198], [-10.494, 0.992, 7.198], [-1.908, 3.966, 7.198], [-5.724, 0.0, 7.198], [-8.586, 2.974, 7.198]]}}], "notes_on_the_results": {"notes": ["in the first cell, the atoms of the sheet's lowest plane lie from 1.70 to 3.02 Å over the contact's top plane, and the barriers are means over places that differ by up to 0.73 eV", "in the second cell, the atoms of the sheet's lowest plane lie from 1.69 to 3.02 Å over the contact's top plane, and the barriers are means over places that differ by up to 0.73 eV", "a bond in the sheet has changed by over 10%, so the barriers only say where the free sheet's edges would lie"]}, "run_times": ["starting structure from the learned potential PET-MAD, 2 runs (127 to 147 atoms): 194 to 206 s each on 16 vCPUs (AMD EPYC).", "r²SCAN+rVV10 relaxation in our DFT code, 2 runs (127 to 147 atoms): 206 to 411 s each on 60 vCPUs (AMD EPYC).", "r²SCAN+rVV10 single point in our DFT code, 2 runs (127 to 147 atoms): 185 to 241 s each on 60 vCPUs (AMD EPYC).", "r²SCAN+rVV10 single points on the whole and its two parts in our DFT code, 2 runs (127 to 147 atoms): 356 to 395 s each on 60 vCPUs (AMD EPYC, Intel Xeon)."]}